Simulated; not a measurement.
{"formula": "P4O10", "space_group": "R3c", "property": "relaxed structure and ground state", "method": {"name": "vdW-DF2", "program": "VASP 6.6.1", "in_general": "The crystal is relaxed with density functional theory in VASP, a plane-wave PAW code, using vdW-DF2, a nonlocal van der Waals functional, with spin. DFT starts from a learned potential's guess (PET-MAD or PET-OMat) where that lies near the starting structure, and from the starting structure too where the guess goes far. A few collinear magnetic orders are tried wherever a moment survives, and the relaxation keeps the starting symmetry unless such an order lowers it. All this is at 0 K, for perfectly ordered crystals, without zero-point energy, spin–orbit coupling or a Hubbard U. VASP gives the energies, forces and stresses, and our own optimiser moves the atoms and the cell, with the stress corrected for the finite cutoff."}, "notes": ["Its formula, as written here, counts as 2 formula units."], "structure": {"cell": {"a": 10.2, "c": 13.712}, "sites": [["P", "6a", 0, 0, 0], ["P", "18b", 0.0035, 0.164, 0.1712], ["O", "6a", 0, 0, 0.3939], ["O", "18b", 0.0053, 0.1469, 0.0525], ["O", "18b", 0.0064, 0.3, 0.2067], ["O", "18b", 0.1459, 0.0033, 0.7039]], "relaxed_in": "vdW-DF2", "starting_structure": "a measured one from the Crystallography Open Database", "before_relaxation": {"space_group": "R3c", "cell": {"a": 10.229, "c": 13.526}, "sites": [["P", "6a", 0, 0, 0], ["P", "18b", 0.0152, 0.1641, 0.1688], ["O", "6a", 0, 0, 0.3883], ["O", "18b", 0.0169, 0.1468, 0.0515], ["O", "18b", 0.0275, 0.2974, 0.207], ["O", "18b", 0.1417, 0.0169, 0.7004]]}}, "values": {"volume_Å3_per_atom": 14.71, "density_g_per_cm3": 2.29, "formation_energy_eV_per_atom": -1.886, "band_gap_eV": 5.1, "least_direct_gap_eV": 5.14, "magnetic_order": "none"}, "measured": ["Measured at an unlisted temperature: a = 10.229 Å and c = 13.526 Å (Cruickshank, Acta Crystallographica 17, 677, 1964; COD 2310555). The relaxed volume is 0.8% larger. In the measured cell, the relaxed fractional coordinates put every atom within 0.24 Å of its measured place. One P atom's 4 nearest O in the measured crystal lie at a mean of 1.53 Å, and in the relaxed one the same atoms lie at a mean of 1.59 Å. Either the calculation or the measurement may be at fault, since published coordinates are often much less sure than the cell."], "notes_on_the_results": {"notes": ["Relaxed P₄O₁₀ (its formula unit is taken as P₂O₅): space group R3c, 28 atoms in the primitive cell, 14.71 Å³ per atom, 2.29 g/cm³", "Neighbours: P1 has 4 O (1 at 1.45 and 3 at 1.64 Å). P2 has 4 O (1 at 1.46, 1 at 1.63 and 2 at 1.64 Å). O1 has 1 P at 1.45 Å. O2 has 2 P at 1.64 Å (122° apart). O3 has 1 P at 1.46 Å. O4 has 2 P at 1.63 and 1.64 Å (123° apart).", "The strongest bonds, judged by their lengths, form separate P₄O₁₀ groups, and the shortest contact between those is O–O at 2.99 Å.", "DFT ends in this structure both from the starting structure and from a learned potential's guess.", "Formation energy: −1.886 eV per atom, from black P (space group Cmce; measured enthalpies usually start from red P or else from white P, which lies higher) and O₂ molecules.", "Magnetism: no moments survive from a start with parallel spins.", "Band gap (vdW-DF2): 5.10 eV, indirect, from a point near k = (0.33, 0.33, 0) to Γ. The least direct gap is 5.14 eV, at Γ. Here k is in the reciprocal axes of the conventional cell."]}, "run_times": {"this_calculation": ["VASP, vdW-DF2 single point, 2 runs (28 atoms, 3×3×3 k-mesh, spin-polarised, light settings): 80 to 87 s each on 32 vCPUs.", "The learned potential PET-OMat, finite-difference Hessian to precondition DFT's relaxation, 3 runs (28 atoms): 9 to 10 s each on 4 vCPUs (Intel Xeon), summing to 28 s.", "VASP, vdW-DF2 relaxation, 3 runs (28 atoms): from 3.7 min (54 k-points, 3 steps) to 8.1 min (3×3×3 k-mesh, 10 steps) on 32 vCPUs, summing to 17 min.", "VASP, vdW-DF2 single point with band energies (28 atoms, 3×3×3 k-mesh, bands at 38 k-points): 2.4 min on 32 vCPUs (AMD EPYC).", "Together these used 12 vCPU-hours."]}}